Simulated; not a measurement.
{"what": "Modifying a surface, as before an etch: added HCl, on amorphous HfO₂ with 6.7 OH per nm²", "coverage": "2 HCl molecules in the cell, which is 1.7 per nm²", "series": "The coverage changes, through 1, 2, 4, 6 and 8 in the cell.", "method": "Plane-wave PAW DFT in our DFT code, with a smooth cutoff centred on 570 eV, a Γ-centred 2×2 mesh, a dipole correction, and Gaussian smearing of 0.02 eV, extrapolated to zero. Slabs and gases were relaxed in r²SCAN+rVV10. RPBE, rev-vdW-DF2 and HSE06 are single points on the r²SCAN+rVV10 structures and lattice, and of those only rev-vdW-DF2 has dispersion. The cell keeps the untreated lattice, so a modified layer can be strained. Energies have no zero-point, thermal or spin–orbit terms, and none is a barrier. Each slab's energy had a search for lower electronic states, spin-polarised ones included (a lighter one in HSE06). Each gas is the lowest of a few shapes, in each functional's own lowest spin, which needn't be the measured ground state.", "starting_surface": "Hf₂₈H₁₄O₆₃, over 119.5 Å². The slab was cut from a glass that the learned potential PET-MAD-S 1.6 quenched from the melt, and that r²SCAN+rVV10 relaxed to zero stress. Its lower part is held, and carries three split water molecules. That potential placed the water, and annealed the slab, and r²SCAN+rVV10 then chose among several forms. This is one patch of 1.2 nm² of one glass, whose sites differ from each other and from other patches'.", "search": "Basin hopping with short anneals, on the learned potentials PET-MAD-XS and PET-MAD-S (1.6), which have no spin, tried 3,924 structures, with the added atoms on the surface, in its bonds and beneath it. The lowest structures at a neighbouring coverage (after a further search) and with other added elements were also tried here, first on a learned potential. The structure shown was missed by this coverage's own search, and made from the lowest with another element in the added one's place. The surface's own atoms could move, but none was added or lost. A structure didn't count if a molecule had come off (but for a hydride that hydrogen bonds hold), if two like added atoms had bonded, if one lay among the held atoms, or if it stood over 6 Å above the starting top. DFT calculated 17 of them and relaxed 15, with PET-MAD-S choosing the optimiser's steps. The lowest in this cell needn't be the real surface's form, nor one that it can reach.", "known_errors": "This surface's values haven't been checked against measurements. On elemental metals, r²SCAN+rVV10 overbound 14 measured adatoms by a mean 12% of their bonds (0.41 eV), and RPBE erred by 5%. Against nine measured enthalpies of reactions among main-group gases, the bare electronic energies were off by a mean 2% (0.16 eV) in r²SCAN+rVV10, 8% in RPBE, 5% in rev-vdW-DF2 and 2% in HSE06. Against four of tungsten's fluorides, which also lack spin–orbit coupling, r²SCAN+rVV10 overbound by a mean 7% (0.9 eV). Removal energies haven't been checked against measurements, and aren't etch rates. They can jump by several eV between coverages, with how well the hole heals. Of about 1,600 whose remaining atoms another calculation also reached, a fifth were over 10% lower with the rest in its lowest known form. RPBE's removal energies can be far below the others'. In one test each on Si, TiN and HfO₂, relaxing the slabs in RPBE at its own volume raised them by 1, 5 and 19% (up to 0.65 eV), which closed under a fifth of that difference. A second search, twice as hard and from another seed, ended over 0.05 eV a cell above or below the first in 3 of 78 plain overlayers, and in 33 of 76 rebuilt layers. Those 33 differed by a median 3% of the mean reaction energy (0.04 eV), and four by over 10%. On the same structures and one k-point, VASP differed from our DFT code by a mean 0.7% in both 173 reaction energies (0.01 eV) and 100 removal energies (0.03 eV). Lower structures can still have been missed. A rebuilt layer's shift of levels depends on the structure that its search ended in, which all the methods share. In 76 such layers a second search moved it by a mean 22% (0.24 eV) in r²SCAN+rVV10, and by up to 2 eV, with a change of sign. It moved 78 plain overlayers' shifts by a mean 4%, and seven of those by 0.05 to 0.5 eV.", "lowest_structure_in_r²SCAN+rVV10": "Back bonds broken in the cell: 4 (2 of them to the starting surface's bridging OH, NHₓ or F). Added atoms that lie beneath a neighbour, other than H on N, O or a halogen: 0. Atoms other than H, N, O, S and halogens that lie over 1.2 Å from the starting places that they best match: 1 Hf (up to 1.6 Å). Still whole: 0 of the 2 HCl. New bonds among the surface's own atoms: 2 Hf–O. New bonds to the starting surface's terminal groups aren't counted, though those can take part. Formed, and still on the surface: 1 H₂O (1 bonded to an atom of the surface).", "reaction_energies_eV (negative is downhill)": [{"reaction": "HCl(g) → HCl(surface, split or whole)", "mean_from_the_starting_surface": {"r²SCAN+rVV10": -1.67, "RPBE": -1.12, "rev-vdW-DF2": -1.49, "HSE06": -1.42}, "methods_on_its_sign": "they agree", "mean_from_1_to_2_in_the_cell": {"r²SCAN+rVV10": -1.45, "RPBE": -1.71, "rev-vdW-DF2": -1.41, "HSE06": -1.61}}], "taking_off_an_atom": {"about": "The energy to take one atom of the surface into the gas, alone or with ligands from within 5 Å. PET-MAD-S ranked up to 12 unlike atoms that have enough within that reach, mostly with only their own and the nearest others, and DFT relaxed what the easiest of those left behind. That had no further search, so each value is an upper bound on its reaction's energy in this cell. A lone atom was taken from a modified site. Bonds and moves are net changes, since a like atom can drop into the hole. Only these products were tried.", "from_this_surface": [{"leaves_as": "H₂O(g)", "its_unpaired_electrons_in_r²SCAN+rVV10": 0, "energy_eV": {"r²SCAN+rVV10": 1.69, "RPBE": 1.05, "rev-vdW-DF2": 1.5, "HSE06": 1.48}, "methods_on_the_sign": "they agree", "bonds_cut": {"Hf–O": 1, "O–H": 1}, "its_ligands": "It had 1 of its 2 ligands, and took 1 from other atoms.", "atoms_tried": 12, "largest_move_of_the_rest_Å": 2.4, "with_the_rest_in_its_lowest_known_form": {"about": "Another calculation reached a lower structure of the remaining atoms, by taking H₂O off the surface with added HCl (2 in the cell), in another structure of that surface. Getting there from this one may take several hops, which weren't calculated.", "energy_eV": {"r²SCAN+rVV10": 1.45, "RPBE": 1.13, "rev-vdW-DF2": 1.33, "HSE06": 1.24}}}]}, "the_modified_layer": {"about": "All in r²SCAN+rVV10, as means over each group. For the surface's own atoms, two numbers are the values before and after the modification. Bonds are judged by distance. A back bond joins two of the starting surface's atoms, other than H and terminal groups, and counts as broken once it's 25% longer or another atom has gone into it. ICOHP (more negative for a stronger covalent bond, and not a bond energy) and the bond order ICOBI come from our DFT code's own, still provisional projection, and compare only between bonds of the same elements. Bader's charges are left out where their basins are in doubt. Löwdin's depend on the projection, and show only trends.", "added_atoms": [{"atoms": "2 Cl, bonded to 1 Hf", "height_over_those_Å": 2.15, "Bader_charge_e": -0.74, "Löwdin_charge_e": -0.47, "Cl–Hf": {"length_Å": 2.518, "range_Å": [2.46, 2.57], "ICOHP_eV": -4.14, "ICOBI": 0.63}}, {"atoms": "2 H, bonded to 1 O", "height_over_those_Å": 0.51, "Bader_charge_e": 0.61, "Löwdin_charge_e": 0.4, "H–O": {"length_Å": 0.976, "ICOHP_eV": -9.02, "ICOBI": 0.75}}], "lowest_and_highest_added_atom_over_the_starting_top_Å": [-2.1, 0.29], "mean_distance_to_the_nearest_like_added_atom_Å": {"H": 6.9, "Cl": 6.09}, "the_surface's_atoms": [{"atoms": "2 Hf, bonded to 1 Cl of the added atoms", "rise_Å": 0.29, "Bader_charge_e": [2.71, 2.7], "change_of_Löwdin_charge_e": -0.06, "back_bonds_an_atom": {"before": 6.0, "kept": 4.5, "broken": 1.5}, "kept_back_bonds": {"to": "O", "length_Å": [2.107, 2.15], "ICOHP_eV": [-4.81, -4.54], "ICOBI": [0.598, 0.563]}}, {"atoms": "2 O, bonded to 1 H of the added atoms", "rise_Å": 0.17, "Bader_charge_e": [-1.33, -1.31], "change_of_Löwdin_charge_e": 0.06, "back_bonds_an_atom": {"before": 2.5, "kept": 2.0, "broken": 0.5}, "kept_back_bonds": {"to": "Hf", "length_Å": [2.158, 2.3], "ICOHP_eV": [-4.53, -3.14], "ICOBI": [0.569, 0.362]}}], "broken_back_bonds_in_the_cell": 4}, "levels_eV": {"about": "The edges are the highest filled and lowest empty levels on the mesh, from the vacuum over the top face. The whole slab's are often states of its untreated back, so the upper half's take only levels with a third or more of their weight above about the starting slab's middle, and can jump by 1 eV or more as a level crosses that share. They are a thin slab's, which may be surface states, and aren't the bulk's ionisation energy or electron affinity.", "edges": {"r²SCAN+rVV10": {"before": {"whole_slab": [-5.67, -1.39], "upper_half": [-5.67, -1.39]}, "after": {"whole_slab": [-6.63, -2.19], "upper_half": [-6.63, -2.19]}}, "HSE06": {"before": {"whole_slab": [-6.37, -1.06], "upper_half": [-6.37, -1.06]}, "after": {"whole_slab": [-7.32, -1.8], "upper_half": [-7.33, -1.8]}}}, "rise_of_the_vacuum_level_over_the_held_atoms'_potential": {"r²SCAN+rVV10": 0.78, "RPBE": 0.78, "rev-vdW-DF2": 0.76, "HSE06": 0.77}}, "other_structures": {"others_that_r²SCAN+rVV10_relaxed_to_within_0.01_to_0.2_eV_a_cell": 0, "some_with_other_sites_or_bonds (which needn't be the next lowest)": [{"r²SCAN+rVV10_energy_above_this_one_eV_a_cell": 0.21, "added_atoms": "2 Cl bonded to 1 Hf; 2 H bonded to 1 O. Broken bonds of the surface's own: 0."}, {"r²SCAN+rVV10_energy_above_this_one_eV_a_cell": 0.26, "added_atoms": "2 Cl bonded to 1 Hf; 2 H bonded to 1 O. Broken bonds of the surface's own: 3. New ones: 3."}]}, "structure": {"about": "Relaxed in r²SCAN+rVV10, in Cartesian Å, and without its 64 deepest atoms.", "cell": [[11.045, 0.0, 0.0], [-0.301, 10.819, 0.0], [0.0, 0.0, 32.0]], "added": ["Cl 5.05 7.37 15.29", "H 6.53 2.14 13.91", "Cl 8.48 1.47 13.53", "H 0.74 8.90 12.90"], "others": ["H 4.30 4.65 15.32", "O 4.32 4.46 14.38", "H 5.21 3.12 14.18", "O 5.55 2.25 13.82", "H 2.84 8.13 13.79", "H 3.18 3.26 13.60", "H 5.97 10.49 13.43", "O 2.84 7.32 13.27", "Hf 4.62 6.13 13.21", "H 2.57 0.30 13.16", "O 2.91 2.58 12.95", "O 6.48 5.28 12.65", "O 2.95 10.68 12.63", "H 6.72 4.35 12.60", "O 5.83 10.59 12.48", "O 5.81 7.55 12.20", "H 5.70 8.52 12.18", "O 0.82 8.63 11.98", "Hf 4.63 1.51 11.97", "O 0.94 4.98 11.83", "O 3.53 5.55 11.65", "O 9.45 6.80 11.64", "Hf 1.98 6.78 11.44", "Hf 7.84 0.33 11.32", "O 9.53 10.50 11.30", "Hf 7.44 6.58 11.25", "Hf 1.92 3.20 11.15", "O 6.42 2.00 11.08", "O 1.52 1.18 11.03", "O 7.90 8.65 10.86", "O 8.34 4.69 10.76", "Hf 10.00 8.57 10.68", "Hf 2.26 10.14 10.63", "O 3.84 2.84 10.62", "Hf 10.32 5.12 10.62", "O 4.39 0.19 10.47", "O 2.91 8.14 10.26", "O -0.05 3.13 10.25", "O 8.80 1.78 10.23", "O 0.38 6.90 9.99", "Hf 10.70 1.05 9.98"]}, "beyond_DFT": {"method": "The RPA is exact exchange and the random-phase approximation's correlation on PBEsol's orbitals, in our DFT code, as single points without spin on the r²SCAN+rVV10 structures, and rSE adds renormalised single excitations. The slabs have one shifted k-point, or 2×2 where that needed a large correction, and 10 Å or more of vacuum, and the response a cutoff of 200 eV, with our DFT code's own corrections for the mesh and that cutoff. A 2×2 mesh moved three such energies by at most 2%, and six with large corrections by 1 to 22% (about 0.02 eV at most). 400 eV moved three on Si(100) by about 1%. These values haven't been checked against measurements.", "k_mesh": "1×1", "reaction": "HCl(g) → HCl(surface, split or whole)", "mean_from_the_starting_surface_eV": {"RPA": -1.44, "RPA+rSE": -1.49}, "doubts": ["rSE may overbind on a metal with an empty d shell: against 13 measured adsorptions on TiO₂ it did so by a mean 29% (0.23 eV), where the plain RPA erred by 8%."]}, "run_times": ["r²SCAN+rVV10 relaxation of the starting surface in our DFT code, with other functionals' single points (105 atoms): 673 s on 16 vCPUs (AMD EPYC).", "r²SCAN+rVV10 relaxations of a gas in our DFT code, with other functionals' single points, 2 runs (2 to 3 atoms): 291 to 800 s each on 8 vCPUs (AMD EPYC).", "relaxations with the treatment undone, on the learned potential PET-MAD-S (1.6): 43 s on 16 vCPUs (AMD EPYC 9755).", "HSE06 single points in our DFT code, from r²SCAN+rVV10's states (105 atoms): 58 s on one H200.", "basin hopping on the learned potentials PET-MAD-XS and PET-MAD-S (1.6), 3 runs (109 atoms): 1,107 to 2,158 s each on 16 vCPUs (AMD EPYC, Intel Xeon).", "r²SCAN+rVV10 relaxations of a coverage's candidates in our DFT code, with other functionals' single points, 2 runs (109 atoms): 1,793 to 8,093 s each on 16 vCPUs (AMD EPYC 9755, Intel Xeon).", "relaxations with a learned potential, and not DFT, 2 runs (109 atoms): 2 s each on one shared H100.", "r²SCAN+rVV10 relaxations of the surfaces that products leave behind, in our DFT code, with other functionals' single points (106 atoms): 2,118 s on 16 vCPUs (AMD EPYC 9755).", "HSE06 single points in our DFT code, from r²SCAN+rVV10's states (109 atoms): 109 s on one H100.", "the RPA on PBEsol's orbitals, in our DFT code, 2 runs (2 to 109 atoms): 12 to 75 s each on one H100.", "the RPA on PBEsol's orbitals, in our DFT code (105 atoms): 66 s on one H200."]}